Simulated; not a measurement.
{"material": "Rh(111) on V-ended SrVO₃(001) (cubic perovskite structure)", "family": "metal films on ceramics with which they would react", "design": {"metal": "Rh(111)", "substrate": "SrVO3(001):V"}, "interface": "Rh(111) on V-ended SrVO₃(001) (cubic perovskite structure)", "metal_structure": "fcc", "model": "A clean film on a clean face, at 0 K. It is strained to a common cell with at least six of its atoms to a layer, and never to a smaller one or a multiple of that, even where the two lattices match, so it usually meets the face at many different sites. The work of adhesion is the work to part them, or twice the metal's surface energy if that is less. The contact angle follows from it by the Young–Dupré equation.", "method": "r²SCAN+rVV10 with PAW at 450 eV, in the DFT code. The learned potential PET-MAD searched for the face's reconstruction and the film's placing, and DFT relaxed the lowest that it found, with the ceramic's lower half held and the film's outer layers rigid. There is no dipole correction. Each material's crystal and surface energy, and an insulator's band edges, were calculated once beforehand, and aren't among this design's timed runs.", "check_against_measurements": {"summary": "This method failed its check. On 45 pairs that would react, changes in the work of adhesion were 1.3 J/m² from those of liquid drops, mostly read at second hand, where 0.45 was allowed and predicting none gives 0.94. Under half of the large changes had the right sign. The drops' works were divided by 0.78, for temperature. A real drop lies on the products of its reaction, while this film lies on the unreacted crystal. The angle was not scored, and the height and any barrier are unchecked.", "properties": {}}, "warnings": ["This face's ending names its highest atoms, or an ionic crystal's highest cation, which needn't make up its whole outer plane."], "caution": "Some of these results are doubtful; see the notes after them.", "work_of_adhesion_J_per_m2": 1.93, "work_to_part_J_per_m2": 1.93, "work_to_part_before_sides_relax_J_per_m2": 2.5, "work_to_part_by_PET_MAD_J_per_m2": 1.21, "given_back_as_sides_relax_J_per_m2": {"film": 0.12, "ceramic": 0.45}, "contact_angle_degrees": 106, "metal_surface_energy_J_per_m2": 2.67, "ceramic_surface_energy_mean_of_both_faces_J_per_m2": 1.51, "first_layer_above_highest_ceramic_atom_angstrom": 2.07, "first_layer_to_nearest_ceramic_atom": {"Rh–Sr": {"least_angstrom": 4.19, "mean_angstrom": 4.4, "film_atoms": 12, "film_atoms_near_the_least": 10, "near_means_within_angstrom": 0.35}, "Rh–O": {"least_angstrom": 2.09, "mean_angstrom": 2.5, "film_atoms": 12, "film_atoms_near_the_least": 6, "near_means_within_angstrom": 0.35}, "Rh–V": {"least_angstrom": 2.22, "mean_angstrom": 2.72, "film_atoms": 12, "film_atoms_near_the_least": 3, "near_means_within_angstrom": 0.35}}, "in_the_top_angstrom_of_a_cell_of_the_bare_face": "2 O and 1 V", "area_angstrom2": 72.9, "film_principal_strains": [0.0078, -0.0302], "angle_as_laid_between_film_shortest_in_plane_bond_and_face_shortest_repeat_degrees": 14.0, "k_mesh": [5, 2, 1], "crystals": ["SrVO₃ is indexed in Pm-3m, with a = 3.818 Å, as DFT relaxed it. It started from the Crystallography Open Database's entry 1512117, which PET-MAD relaxed first."], "structure_relaxed_by_PET_MAD": {"cell_angstrom": [[3.818, 3.818, 0.0], [-11.453, 7.636, 0.0], [0.0, 0.0, 29.45]], "elements": ["Sr", "Sr", "Sr", "Sr", "Sr", "O", "O", "O", "O", "O", "V", "V", "V", "V", "V", "O", "O", "O", "O", "O", "O", "O", "O", "O", "O", "Sr", "Sr", "Sr", "Sr", "Sr", "O", "O", "O", "O", "O", "V", "V", "V", "V", "V", "O", "O", "O", "O", "O", "O", "O", "O", "O", "O", "Sr", "Sr", "Sr", "Sr", "Sr", "O", "O", "O", "O", "O", "V", "V", "V", "V", "V", "O", "O", "O", "O", "O", "O", "O", "O", "O", "O", "Rh", "Rh", "Rh", "Rh", "Rh", "Rh", "Rh", "Rh", "Rh", "Rh", "Rh", "Rh", "Rh", "Rh", "Rh", "Rh", "Rh", "Rh", "Rh", "Rh", "Rh", "Rh", "Rh", "Rh", "Rh", "Rh", "Rh", "Rh", "Rh", "Rh", "Rh", "Rh", "Rh", "Rh", "Rh", "Rh", "Rh", "Rh", "Rh", "Rh", "Rh", "Rh", "Rh", "Rh", "Rh", "Rh", "Rh", "Rh"], "positions_angstrom": [[-7.636, 7.636, 5.658], [-3.818, 3.818, 5.658], [-3.818, 7.636, 5.658], [0.0, 0.0, 5.658], [0.0, 3.818, 5.658], [-5.726, 9.545, 5.5], [-1.909, 5.727, 5.5], [-5.726, 5.727, 5.5], [1.909, 1.909, 5.5], [-1.909, 1.909, 5.5], [-5.726, 9.545, 7.398], [-1.908, 5.727, 7.398], [-5.726, 5.727, 7.398], [-9.544, 9.545, 7.398], [-1.908, 1.909, 7.398], [-7.636, 9.545, 7.411], [-3.818, 5.727, 7.411], [-7.636, 5.727, 7.411], [0.0, 1.909, 7.411], [0.0, 5.727, 7.411], [-5.726, 7.636, 7.411], [-1.908, 3.818, 7.411], [-5.726, 3.818, 7.411], [-9.544, 7.636, 7.411], [1.909, 3.818, 7.411], [-7.636, 7.636, 9.326], [-3.818, 3.818, 9.326], [-3.818, 7.636, 9.326], [0.0, 0.0, 9.326], [0.0, 3.818, 9.326], [-5.727, 9.545, 9.326], [-1.909, 5.727, 9.326], [-5.727, 5.727, 9.326], [1.909, 1.909, 9.326], [-1.909, 1.909, 9.326], [-5.746, 9.564, 11.252], [-1.908, 5.725, 11.23], [-5.729, 5.729, 11.234], [1.909, 1.91, 11.258], [-1.892, 1.893, 11.255], [-7.644, 9.549, 11.239], [-3.818, 5.727, 11.192], [-7.641, 5.733, 11.262], [0.01, 1.907, 11.243], [0.006, 5.723, 11.26], [-5.731, 7.643, 11.261], [-1.903, 3.813, 11.259], [-5.726, 3.819, 11.192], [-9.548, 7.646, 11.24], [1.914, 3.81, 11.244], [-7.659, 7.658, 13.211], [-3.828, 3.825, 13.126], [-3.811, 7.629, 13.125], [-11.457, 7.638, 13.317], [0.022, 3.796, 13.211], [-5.798, 9.615, 13.172], [-1.974, 5.792, 13.132], [-5.658, 5.661, 13.137], [1.913, 1.909, 13.239], [-1.846, 1.849, 13.177], [-5.615, 9.431, 15.075], [-1.92, 5.737, 15.03], [-5.719, 5.719, 15.046], [-9.549, 9.55, 15.242], [-2.025, 2.023, 15.087], [-7.583, 9.485, 15.254], [-3.817, 5.732, 15.145], [-7.604, 5.677, 14.901], [-0.041, 1.989, 15.237], [-0.035, 5.778, 14.913], [-5.675, 7.606, 14.906], [-1.966, 3.854, 14.913], [-5.726, 3.818, 15.144], [-9.474, 7.6, 15.248], [1.847, 3.87, 15.238], [-0.598, 2.532, 17.253], [-7.64, 11.471, 17.542], [-3.166, 3.182, 17.417], [1.302, 4.428, 17.258], [-9.544, 9.556, 17.487], [-6.4, 6.415, 17.421], [-1.909, 7.651, 17.253], [-1.254, 5.09, 17.437], [-8.93, 7.035, 17.248], [-4.485, 8.316, 17.421], [-3.818, 5.741, 17.254], [-7.024, 8.943, 17.258], [-0.168, 3.999, 19.56], [-11.008, 9.101, 19.648], [-2.729, 4.652, 19.57], [-2.086, 2.099, 19.54], [-9.089, 11.019, 19.65], [-5.917, 7.847, 19.563], [-5.278, 5.29, 19.541], [-0.82, 6.56, 19.571], [-8.448, 8.46, 19.623], [-7.835, 5.929, 19.561], [-3.359, 7.189, 19.552], [-6.541, 10.372, 19.597], [0.257, 5.482, 21.763], [0.893, 2.936, 21.763], [-2.288, 6.118, 21.763], [-1.652, 3.573, 21.763], [-1.016, 1.028, 21.763], [-5.47, 9.3, 21.763], [-4.834, 6.754, 21.763], [-4.197, 4.209, 21.763], [-8.015, 9.936, 21.763], [-7.379, 7.391, 21.763], [-6.743, 4.846, 21.763], [-9.924, 8.027, 21.763], [-0.592, 2.512, 23.95], [-7.591, 11.421, 23.95], [-3.137, 3.149, 23.95], [1.317, 4.421, 23.95], [-9.5, 9.512, 23.95], [-6.318, 6.33, 23.95], [-1.864, 7.603, 23.95], [-1.228, 5.058, 23.95], [-8.864, 6.966, 23.95], [-4.41, 8.239, 23.95], [-3.773, 5.694, 23.95], [-6.955, 8.875, 23.95]]}, "structure_relaxed_by_DFT": {"cell_angstrom": [[3.818, 3.818, 0.0], [-11.453, 7.636, 0.0], [0.0, 0.0, 29.45]], "elements": ["Sr", "Sr", "Sr", "Sr", "Sr", "O", "O", "O", "O", "O", "V", "V", "V", "V", "V", "O", "O", "O", "O", "O", "O", "O", "O", "O", "O", "Sr", "Sr", "Sr", "Sr", "Sr", "O", "O", "O", "O", "O", "V", "V", "V", "V", "V", "O", "O", "O", "O", "O", "O", "O", "O", "O", "O", "Sr", "Sr", "Sr", "Sr", "Sr", "O", "O", "O", "O", "O", "V", "V", "V", "V", "V", "O", "O", "O", "O", "O", "O", "O", "O", "O", "O", "Rh", "Rh", "Rh", "Rh", "Rh", "Rh", "Rh", "Rh", "Rh", "Rh", "Rh", "Rh", "Rh", "Rh", "Rh", "Rh", "Rh", "Rh", "Rh", "Rh", "Rh", "Rh", "Rh", "Rh", "Rh", "Rh", "Rh", "Rh", "Rh", "Rh", "Rh", "Rh", "Rh", "Rh", "Rh", "Rh", "Rh", "Rh", "Rh", "Rh", "Rh", "Rh", "Rh", "Rh", "Rh", "Rh", "Rh", "Rh"], "positions_angstrom": [[-7.636, 7.636, 5.658], [-3.818, 3.818, 5.658], [-3.818, 7.636, 5.658], [0.0, 0.0, 5.658], [0.0, 3.818, 5.658], [-5.726, 9.545, 5.5], [-1.909, 5.727, 5.5], [-5.726, 5.727, 5.5], [1.909, 1.909, 5.5], [-1.909, 1.909, 5.5], [-5.726, 9.545, 7.398], [-1.908, 5.727, 7.398], [-5.726, 5.727, 7.398], [-9.544, 9.545, 7.398], [-1.908, 1.909, 7.398], [-7.636, 9.545, 7.411], [-3.818, 5.727, 7.411], [-7.636, 5.727, 7.411], [0.0, 1.909, 7.411], [0.0, 5.727, 7.411], [-5.726, 7.636, 7.411], [-1.908, 3.818, 7.411], [-5.726, 3.818, 7.411], [-9.544, 7.636, 7.411], [1.909, 3.818, 7.411], [-7.636, 7.636, 9.326], [-3.818, 3.818, 9.326], [-3.818, 7.636, 9.326], [0.0, 0.0, 9.326], [0.0, 3.818, 9.326], [-5.727, 9.545, 9.326], [-1.909, 5.727, 9.326], [-5.727, 5.727, 9.326], [1.909, 1.909, 9.326], [-1.909, 1.909, 9.326], [-5.744, 9.562, 11.228], [-1.909, 5.727, 11.215], [-5.731, 5.731, 11.223], [1.91, 1.908, 11.239], [-1.895, 1.895, 11.232], [-7.645, 9.549, 11.226], [-3.819, 5.728, 11.188], [-7.642, 5.734, 11.26], [0.008, 1.906, 11.231], [0.004, 5.722, 11.257], [-5.734, 7.642, 11.26], [-1.904, 3.814, 11.257], [-5.728, 3.819, 11.188], [-9.549, 7.645, 11.226], [1.912, 3.81, 11.232], [-7.659, 7.661, 13.202], [-3.833, 3.834, 13.11], [-3.804, 7.623, 13.112], [-11.456, 7.639, 13.258], [0.022, 3.797, 13.19], [-5.809, 9.63, 13.149], [-1.979, 5.798, 13.125], [-5.658, 5.659, 13.13], [1.912, 1.905, 13.206], [-1.839, 1.841, 13.151], [-5.612, 9.434, 15.013], [-1.912, 5.732, 15.026], [-5.716, 5.718, 15.055], [-9.558, 9.562, 15.199], [-2.025, 2.027, 15.028], [-7.593, 9.487, 15.211], [-3.816, 5.727, 15.12], [-7.617, 5.673, 14.861], [-0.042, 1.97, 15.193], [-0.025, 5.78, 14.865], [-5.674, 7.62, 14.86], [-1.964, 3.844, 14.866], [-5.721, 3.818, 15.121], [-9.484, 7.592, 15.213], [1.849, 3.861, 15.192], [-0.612, 2.523, 17.19], [-7.633, 11.46, 17.448], [-3.161, 3.17, 17.323], [1.303, 4.438, 17.192], [-9.54, 9.55, 17.417], [-6.391, 6.399, 17.333], [-1.902, 7.64, 17.209], [-1.252, 5.08, 17.362], [-8.93, 7.023, 17.195], [-4.471, 8.298, 17.339], [-3.813, 5.73, 17.207], [-7.013, 8.939, 17.192], [-0.162, 3.987, 19.485], [-10.999, 9.09, 19.571], [-2.724, 4.641, 19.503], [-2.085, 2.092, 19.462], [-9.082, 11.008, 19.572], [-5.908, 7.843, 19.488], [-5.28, 5.288, 19.474], [-0.814, 6.551, 19.503], [-8.446, 8.454, 19.539], [-7.835, 5.918, 19.488], [-3.358, 7.183, 19.484], [-6.546, 10.371, 19.518], [0.262, 5.476, 21.683], [0.898, 2.93, 21.683], [-2.283, 6.112, 21.683], [-1.647, 3.567, 21.683], [-1.01, 1.021, 21.683], [-5.465, 9.293, 21.683], [-4.828, 6.748, 21.683], [-4.192, 4.203, 21.683], [-8.01, 9.93, 21.683], [-7.374, 7.384, 21.683], [-6.737, 4.839, 21.683], [-9.919, 8.021, 21.683], [-0.586, 2.506, 23.87], [-7.586, 11.414, 23.87], [-3.132, 3.142, 23.87], [1.323, 4.415, 23.87], [-9.495, 9.506, 23.87], [-6.313, 6.324, 23.87], [-1.859, 7.597, 23.87], [-1.223, 5.051, 23.87], [-8.858, 6.96, 23.87], [-4.404, 8.233, 23.87], [-3.768, 5.688, 23.87], [-6.949, 8.869, 23.87]]}, "notes_on_the_results": {"known_limit": "There is no Hubbard U, and no spin unless the metal is a magnet, so the oxide's metal ions at the cut face may be poorly described. ", "warnings": ["By PET-MAD's energies of known phases, these two would react, by 0.05 eV an atom. This is their contact before any new phase has grown."]}, "run_times": ["search of a film's placings with PET-MAD (123 atoms): 106 s on 16 vCPUs (AMD EPYC).", "r²SCAN+rVV10 relaxation of a slab, 5 runs (48 to 123 atoms): 54 to 387 s each on 16 vCPUs (AMD EPYC, Intel Xeon)."]}